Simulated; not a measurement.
{"formula": "Zn2Ti3O8", "space_group": "R-3m", "property": "electric field gradients and quadrupole couplings", "method": {"name": "r²SCAN", "program": "dft", "known_error": "In our tests on 74 crystals, 83 quadrupole couplings of various elements lay typically 10% from the measured ones, and within 25% four times in five, though small ones can be far off."}, "notes": ["The gradients are for atoms at rest. Vzz is the tensor's principal value of largest size. A coupling is the size of eQVzz/h, for the isotope's tabulated quadrupole moment Q (Stone, IAEA, INDC(NDS)-0833, 2021). A site's number counts its element's sites in the structure's order.", "The remaining notes are on the crystal's structure and ground state.", "The gap in r²SCAN is typically 20 to 30% too narrow, by our tests."], "caution": "Some of these results are doubtful; see the notes after them.", "structure": {"cell": {"a": 5.96, "c": 14.121}, "sites": [["Zn", "6c", 0, 0, 0.3852], ["Ti", "9d", 0.5, 0, 0.5], ["O", "6c", 0, 0, 0.2435], ["O", "18h", 0.1554, 0.8446, 0.0969]], "relaxed_in": "r²SCAN", "starting_structure": "a calculated one from the Materials Project"}, "values": {"sites": {"Zn": {"Vzz_1e21_V_per_m2": 1.88, "asymmetry": 0.0, "Vzz_axis": "along c (towards a neighbouring O)", "isotope": "67Zn", "quadrupole_coupling_size_MHz": 5.53, "highest_NQR_line_MHz": 1.66}, "Ti": {"Vzz_1e21_V_per_m2": 7.17, "asymmetry": 0.28, "isotope": "49Ti", "quadrupole_coupling_size_MHz": 42.8, "highest_NQR_line_MHz": 9.1}, "O1": {"Vzz_1e21_V_per_m2": 2.54, "asymmetry": 0.0, "isotope": "17O", "quadrupole_coupling_size_MHz": 1.58, "highest_NQR_line_MHz": 0.473}, "O2": {"Vzz_1e21_V_per_m2": 4.56, "asymmetry": 0.89, "isotope": "17O", "quadrupole_coupling_size_MHz": 2.82, "highest_NQR_line_MHz": 0.761}}}, "ground_state": {"method": "r²SCAN", "program": "dft", "energy_above_hull_meV_per_atom": 92, "magnetic_order": "none"}, "notes_on_the_results": {"notes": ["Where the asymmetry is near 1, Vzz's sign and axis say little.", "The remaining notes are on the crystal's structure and ground state.", "The crystal lies 92 meV per atom above another structure of this formula, one from the Materials Project in space group P4_332."]}, "run_times": {"this_property": ["r²SCAN single point with electric field gradients (13 atoms, 7×7×7 k-mesh): 12 s on 4 vCPUs (AMD EPYC)."]}}